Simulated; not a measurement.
{"formula": "Cs2AgBiBr6", "space_group": "Fm-3m", "property": "the elastic constants, and the bulk, shear and Young's moduli, in HSE06+D3", "method": {"name": "small strains in HSE06, starting from the crystal as relaxed in HSE06+D3", "program": "dft", "run_in": "HSE06+D3", "as_run": ["The DFT code strained the relaxed crystal in HSE06+D3. Its stresses are corrected for a coarse k-mesh by runs of r²SCAN+rVV10."], "in_general": "The crystal is relaxed in HSE06, with D3 dispersion if its ground state is in HSE06+D3 or has layers, chains or molecules, and strained slightly along each independent direction, in its magnetic order. Each cell's atoms are relaxed on a coarse k-mesh, and r²SCAN's change of stress on a fine one corrects for that, except in magnetic, correlated or nearly gapless insulators. The moduli are Hill's means at 0 K. The DFT code relaxes the crystal and each strained cell's atoms, and gives the stresses. Our own scripts combine them and fit the constants."}, "notes": ["The DFT code strained the relaxed crystal in HSE06+D3. Its stresses are corrected for a coarse k-mesh by runs of r²SCAN+rVV10."], "values": {"bulk_modulus_in_HSE06+D3_in_GPa": 26, "shear_modulus_in_HSE06+D3_in_GPa": 10, "Young's_modulus_in_HSE06+D3_in_GPa": 27}, "structure": {"cell": {"a": 11.197}, "sites": [["Cs", "8c", 0.25, 0.25, 0.25], ["Ag", "4a", 0, 0, 0], ["Bi", "4b", 0.5, 0.5, 0.5], ["Br", "24e", 0.2482, 0, 0]], "relaxed_in": "HSE06+D3", "starting_structure": "a calculated one from the Materials Project"}, "notes_on_the_results": {"notes": ["Elastic constants in GPa (atoms relaxed under strains of about 1%): C₁₁ = 46.8, C₁₂ = 16.2, C₄₄ = 7.8.", "A polycrystal, by Hill's mean: bulk modulus 26.4 GPa, shear modulus 10.3 GPa, Young's modulus 27.3 GPa, Poisson's ratio 0.33.", "Held at the hybrid's lattice and not its own, and with its atoms relaxed, r²SCAN+rVV10 gives a bulk modulus of 29.5 GPa and a shear modulus of 11.5 GPa."]}, "run_times": {"this_calculation": ["r²SCAN+rVV10 relaxation in a fixed cell for the elastic constants (10 atoms, 4×4×4 k-mesh, 3 steps): 65 s on 4 vCPUs (Intel Xeon).", "r²SCAN+rVV10 relaxation in a fixed cell for the elastic constants, 2 runs (10 atoms, 4×4×4 k-mesh, 5 steps): 30 to 33 s each on 16 vCPUs (Intel Xeon).", "HSE06+D3 relaxation in a fixed cell for the elastic constants, 2 runs (10 atoms, 16 k-points): 54 s (2 steps) and 3.9 min (4 steps) on 16 vCPUs (Intel Xeon).", "r²SCAN+rVV10 single point for the elastic constants, 4 runs (10 atoms): from 33 s to 73 s (both of those: 16 k-points) on 4 vCPUs (Intel Xeon), summing to 3.3 min.", "Together these used 1.9 vCPU-hours."]}}